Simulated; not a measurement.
{"formula": "YPtF7", "space_group": "P2_1/c", "property": "relaxed structure and formation energy", "method": {"name": "r²SCAN", "program": "our DFT code", "known_error": "On oxides and halides in our tests, it missed measured formation enthalpies by 0.07 eV per atom and volumes by 1% on average. Its competing phases and elements may have used any of our builds. Put on one zero, their energies agreed within 0.13 meV per atom in nine of ten, but about one magnetic run in fifty ended in another state."}, "notes": ["A learned potential took the relaxation's first steps, and DFT finished it. No distortion of lower symmetry was looked for, except any that an order of spins or orbitals brings, so the crystal may be unstable against one.", "The values with spin–orbit coupling rest on a further run, with no atom moved. All the others leave it out. In our tests on six compounds, our DFT code and VASP differed by 0.01 eV per atom on average in the coupling's effect on the formation energy.", "The hull is built from a list of measured and predicted phases of these elements, in the same method. Most of those were relaxed by a learned potential and then loosely by DFT, which in a few left the potential's cell as it was.", "In our tests the cohesive energies of 22 transition metals missed by 0.4 eV per atom on average, and a compound carries its elements' errors in proportion.", "A label such as F1 counts that element's sites, in the structure's order.", "The formation energy is relative to hcp Y (ferromagnetic in r²SCAN, unlike the real metal; the moments lower that metal by about 40 meV per Y atom), fcc Pt and F₂ molecules.", "Our list of phases has no other structure of this formula, so none was compared.", "The relaxed crystal is itself among the listed phases, one from the Materials Project.", "In our tests on compounds of Rh, Ir, Pd, Pt or Au with oxygen or a halogen, the gap in r²SCAN was typically 30 to 50% narrower than HSE06's, which may itself be too wide.", "With spin–orbit coupling a gap in r²SCAN is usually too narrow, so it needn't be nearer the real one than the gap without."], "caution": "Some of these results are doubtful; see the notes after them.", "values": {"formation_energy_eV_per_atom": -2.849, "energy_above_hull_meV_per_atom": 0, "cohesive_energy_eV_per_atom": 4.62, "band_gap_eV": 2.96, "gap_is_direct": true, "least_direct_gap_eV": 2.96, "density_g_per_cm3": 5.51, "volume_Å3_per_atom": 13.96, "magnetic_order": "none", "formation_energy_with_spin_orbit_eV_per_atom": -2.867, "band_gap_with_spin_orbit_eV": 2.77, "least_direct_gap_with_spin_orbit_eV": 2.77, "dimensions_of_bonding": 3, "is_polar": false, "nearest_neighbours_Å": {"Pt–F": 1.93, "Y–F": 2.16}, "neighbours": {"Y": "8 F at 2.16 to 2.38 Å", "Pt": "6 F (1 at 1.93 and 5 at 1.94 Å) [PtF₆ octahedron]", "F1, F3, F4, F5, F6 and F7": "1 Pt at 1.93 to 1.94 Å and 1 Y at 2.24 to 2.38 Å", "F2": "2 Y at 2.16 and 2.18 Å (146° apart)"}, "shortest_distances_of_other_pairs_Å": {"Y–Pt": 3.98}, "lowest_mixture_of_other_formulas": [{"formula": "PtF4", "space_group": "Fdd2", "share_of_atoms": 0.556, "formation_energy_eV_per_atom": -1.44, "structure_is_from": "the Materials Project"}, {"formula": "YF3", "space_group": "Pnma", "share_of_atoms": 0.444, "formation_energy_eV_per_atom": -4.486, "structure_is_from": "the Materials Project"}], "energy_above_that_mixture_meV_per_atom": -55}, "structure": {"cell": {"a": 8.784, "b": 5.442, "c": 11.871, "beta": 117.69}, "sites": [["Y", "4e", 0.1865, 0.2386, 0.264], ["Pt", "4e", 0.2718, 0.7418, 0.0426], ["F", "4e", 0.0234, 0.7462, 0.95], ["F", "4e", 0.0341, 0.5949, 0.7315], ["F", "4e", 0.2557, 0.5556, 0.1759], ["F", "4e", 0.2749, 0.0626, 0.4582], ["F", "4e", 0.2764, 0.0383, 0.1342], ["F", "4e", 0.294, 0.5664, 0.4136], ["F", "4e", 0.4797, 0.2254, 0.3606]], "relaxed_in": "r²SCAN", "before_relaxation": {"source": "a calculated one from the Materials Project", "space_group": "P2_1/c", "cell": {"a": 8.782, "b": 5.42, "c": 11.88, "beta": 117.7}, "sites": [["Y", "4e", 0.1867, 0.2384, 0.264], ["Pt", "4e", 0.2718, 0.7417, 0.0426], ["F", "4e", 0.0222, 0.7466, 0.9498], ["F", "4e", 0.0351, 0.5969, 0.7316], ["F", "4e", 0.2557, 0.558, 0.1773], ["F", "4e", 0.2743, 0.0665, 0.4589], ["F", "4e", 0.2777, 0.0419, 0.134], ["F", "4e", 0.2946, 0.5679, 0.4125], ["F", "4e", 0.4789, 0.2241, 0.3601]]}}, "notes_on_the_results": {"notes": ["Through its 8 F, Y shares corners with 2 Y and 6 Pt. Through its 6 F, Pt shares corners with 6 Y.", "No moments survive from a start with parallel spins.", "The band gap is direct, at Γ. The valence bands are as high at a point near k = (0.48, 0.38, 0.03), to within 0.01 eV. Here k is in the reciprocal axes of the conventional cell.", "Its band edges weren't searched for again with spin–orbit coupling, so its gap with that may be too wide."]}, "run_times": {"relaxation_and_ground_state": ["The learned potential PET-MAD, first guess at the structure, which DFT may not use (36 atoms): 22 s on 4 vCPUs (Intel Xeon).", "Our DFT code, r²SCAN single point, 2 runs (36 atoms): 23 s (24 k-points, spin-polarised) and 33 s (80 k-points) on 4 vCPUs (Intel Xeon 6975P-C).", "Our DFT code, r²SCAN relaxation (36 atoms, 24 k-points, 5 steps): 10 s on 16 vCPUs (AMD EPYC).", "Our DFT code, r²SCAN single point with band energies, 3 runs (36 atoms, 24 k-points): from 14 s (bands at 23 k-points) to 21 s (bands at 72 k-points) on 16 vCPUs (AMD EPYC), summing to 54 s.", "Our DFT code, r²SCAN single point (36 atoms, 12 k-points): 15 s on 4 vCPUs (AMD EPYC).", "Our DFT code, r²SCAN+SOC single point with band energies (36 atoms, 12 k-points, bands at 13 k-points): 22 s on 16 vCPUs (AMD EPYC).", "Together these used 29 vCPU-minutes."]}}